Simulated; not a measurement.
{"formula": "Ba5Mg4Au4", "space_group": "I4/m", "property": "Bader charges", "method": {"name": "r²SCAN, with Bader's analysis of the density", "program": "our DFT code", "known_error": "In our tests on over 100 crystals, our DFT code's and VASP's mean charges of an element differed by 0.01 e in the median, and by about 0.3 e at most, in perchlorates, where our DFT code's match a calculation with all the electrons."}, "notes": ["Sites are numbered by element in the order of the structure's list, and are given only where an element's atoms differ by 0.05 e or more.", "A Bader charge is not an oxidation state: in a salt it's usually smaller, and in an alloy it also counts how the atoms share the space.", "Our own script averages the atoms' charges, and gives any maximum of the density on a bond between two like atoms of a non-metal or metalloid to those atoms.", "Electrons between the atoms, as in an electride, count as an atom's unless the density has a maximum there.", "The values leave out spin–orbit coupling."], "values": {"mean_charges_e": {"Ba": 1.0, "Mg": 1.09, "Au": -2.34}, "charges_of_unlike_sites_e": {"Ba1": 0.59, "Ba2": 1.1}, "mean_basin_volumes_Å3": {"Ba": 32.7, "Mg": 12.3, "Au": 46.8}}, "structure": {"cell": {"a": 12.963, "c": 4.763}, "sites": [["Ba", "2a", 0, 0, 0], ["Ba", "8h", 0.2941, 0.3674, 0], ["Mg", "8h", 0.0997, 0.5674, 0], ["Au", "8h", 0.0507, 0.276, 0]], "relaxed_in": "r²SCAN", "starting_structure": "a calculated one from the Alexandria database"}, "ground_state": {"method": "r²SCAN", "program": "our DFT code", "energy_above_hull_meV_per_atom": 32, "magnetic_order": "none"}, "run_times": {"this_property": ["Our DFT code, r²SCAN single point with Bader charges (13 atoms, 324 k-points): 17 s on 16 vCPUs (AMD EPYC)."]}}